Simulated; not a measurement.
{"series": "Core levels after adsorption of ammonia and the primary amines, RNH2, on hydroxylated monoclinic HfO₂(-111), with 2.3 terminal OH and 2.3 bridging OH per nm²", "what_changes": "the group R", "about": "These values are gathered from the members' own records, and the series may have further members that aren't given here. A pair of members is compared in the methods that have both. The methods disagree on it if two put it in opposite orders, each by more than any stated margin, and it's otherwise too close to tell if one is within that margin. Signs are counted likewise. A percentage is null where the mean size is within the margin. Agreement between methods doesn't show that they're right.", "quantities": [{"quantity": "N 1s binding energy from the clean face's vacuum level, in eV", "methods_and_checks": ["Plane-wave PAW DFT in VASP 6.6.1, as the difference of total energies with and without a core hole, corrected on a surface for the hole's periodic images. Each functional takes the same structure, which r²SCAN+rVV10 in our DFT code relaxed, mostly from a learned potential's proposal. Each element's binding energies are tied to one measured line, so the functionals' agreement on their size shows little, and it's their changes between members that test them. The runs have a frozen core, and on our test molecules r²SCAN's 2p shifts of Al, Si, P and S were on average 6 to 7% larger than all-electron PySCF's, by up to 0.6 eV, and some metals' were off by as large a share or more. A small shift whose initial- and final-state parts nearly cancel can be off by a larger one. A member with unlike atoms of an element gives the sort that its note names. Unless the quantity names an element, that atom can be of another element from one member to the next, as the one that binds comes first. Outside metals each face has its own zero, its vacuum level, so a change of binding energy between faces includes that of their potentials, and spectra wouldn't show it as it stands. Members can differ in their site and coverage, and their own records have the known errors."], "members": [{"member": "NH3", "note": "1s of N in NH3, bonded to 3 H, and to Hf of the surface; its sort is unchecked against measurements", "r²SCAN": 405.07, "HSE06": 405.12, "PBEsol": 404.99}, {"member": "MeNH2", "note": "1s of N in MeNH2, bonded to 2 H and C, and to Hf of the surface; its sort is unchecked against measurements", "r²SCAN": 404.71, "HSE06": 404.76, "PBEsol": 404.69}, {"member": "BuNH2", "note": "1s of N in BuNH2, bonded to 2 H and C, and to Hf of the surface; its sort is unchecked against measurements", "r²SCAN": 404.56, "HSE06": 404.61, "PBEsol": 404.55}, {"member": "tBuNH2", "note": "1s of N in tBuNH2, bonded to 2 H and C, and to Hf of the surface; its sort is unchecked against measurements", "r²SCAN": 404.17, "HSE06": 404.24, "PBEsol": 404.17}, {"member": "aniline", "note": "1s of N in aniline, bonded to 2 H and C, and to Hf of the surface; its sort is unchecked against measurements", "r²SCAN": 404.83, "HSE06": 404.88, "PBEsol": 404.79}], "agreement": {"margin": 0.1, "all methods": {"on_each_member's_sign": {"agree": 5, "disagree": 0}, "on_each_pair's_order": {"agree": 9, "disagree": 0, "too_close_to_tell": 1}}, "HSE06 against r²SCAN": {"on_each_member's_sign": {"agree": 5, "disagree": 0}, "on_each_pair's_order": {"agree": 10, "disagree": 0}, "mean_difference": 0.054, "mean_absolute_difference_as_percent_of_the_mean_size": 0.0, "mean_absolute_difference_in_changes_between_members_as_percent_of_their_mean_size": 1.9}, "PBEsol against r²SCAN": {"on_each_member's_sign": {"agree": 5, "disagree": 0}, "on_each_pair's_order": {"agree": 9, "disagree": 0, "too_close_to_tell": 1}, "mean_difference": -0.03, "mean_absolute_difference_as_percent_of_the_mean_size": 0.0, "mean_absolute_difference_in_changes_between_members_as_percent_of_their_mean_size": 9.2}}}, {"quantity": "shift of the named atom's line from the free molecule's, in eV", "methods_and_checks": ["Plane-wave PAW DFT in VASP 6.6.1, as the difference of total energies with and without a core hole, corrected on a surface for the hole's periodic images. Each functional takes the same structure, which r²SCAN+rVV10 in our DFT code relaxed, mostly from a learned potential's proposal. Each element's binding energies are tied to one measured line, so the functionals' agreement on their size shows little, and it's their changes between members that test them. The runs have a frozen core, and on our test molecules r²SCAN's 2p shifts of Al, Si, P and S were on average 6 to 7% larger than all-electron PySCF's, by up to 0.6 eV, and some metals' were off by as large a share or more. A small shift whose initial- and final-state parts nearly cancel can be off by a larger one. A member with unlike atoms of an element gives the sort that its note names. Unless the quantity names an element, that atom can be of another element from one member to the next, as the one that binds comes first. Outside metals each face has its own zero, its vacuum level, so a change of binding energy between faces includes that of their potentials, and spectra wouldn't show it as it stands. Members can differ in their site and coverage, and their own records have the known errors."], "members": [{"member": "NH3", "note": "1s of N in NH3, bonded to 3 H, and to Hf of the surface; counted from free NH3's N bonded to 3 H; its sort is unchecked against measurements", "r²SCAN": -0.45, "HSE06": -0.4, "PBEsol": -0.53}, {"member": "MeNH2", "note": "1s of N in MeNH2, bonded to 2 H and C, and to Hf of the surface; counted from free MeNH2's N bonded to 2 H and C; its sort is unchecked against measurements", "r²SCAN": -0.39, "HSE06": -0.35, "PBEsol": -0.45}, {"member": "BuNH2", "note": "1s of N in BuNH2, bonded to 2 H and C, and to Hf of the surface; counted from free BuNH2's N bonded to 2 H and C; its sort is unchecked against measurements", "r²SCAN": -0.2, "HSE06": -0.18, "PBEsol": -0.25}, {"member": "tBuNH2", "note": "1s of N in tBuNH2, bonded to 2 H and C, and to Hf of the surface; counted from free tBuNH2's N bonded to 2 H and C; its sort is unchecked against measurements", "r²SCAN": -0.36, "HSE06": -0.3, "PBEsol": -0.41}, {"member": "aniline", "note": "1s of N in aniline, bonded to 2 H and C, and to Hf of the surface; counted from free aniline's N bonded to 2 H and C; its sort is unchecked against measurements", "r²SCAN": -0.45, "HSE06": -0.4, "PBEsol": -0.52}], "agreement": {"margin": 0.1, "all methods": {"on_each_member's_sign": {"agree": 5, "disagree": 0}, "on_each_pair's_order": {"agree": 4, "disagree": 0, "too_close_to_tell": 6}}, "HSE06 against r²SCAN": {"on_each_member's_sign": {"agree": 5, "disagree": 0}, "on_each_pair's_order": {"agree": 4, "disagree": 0, "too_close_to_tell": 6}, "mean_difference": 0.044, "mean_absolute_difference_as_percent_of_the_mean_size": 11.9, "mean_absolute_difference_in_changes_between_members_as_percent_of_their_mean_size": 15.3}, "PBEsol against r²SCAN": {"on_each_member's_sign": {"agree": 5, "disagree": 0}, "on_each_pair's_order": {"agree": 4, "disagree": 0, "too_close_to_tell": 6}, "mean_difference": -0.062, "mean_absolute_difference_as_percent_of_the_mean_size": 16.8, "mean_absolute_difference_in_changes_between_members_as_percent_of_their_mean_size": 13.6}}}, {"quantity": "shift from the substrate's own line, of a surface atom that the species has changed, in eV", "methods_and_checks": ["Plane-wave PAW DFT in VASP 6.6.1, as the difference of total energies with and without a core hole, corrected on a surface for the hole's periodic images. Each functional takes the same structure, which r²SCAN+rVV10 in our DFT code relaxed, mostly from a learned potential's proposal. Each element's binding energies are tied to one measured line, so the functionals' agreement on their size shows little, and it's their changes between members that test them. The runs have a frozen core, and on our test molecules r²SCAN's 2p shifts of Al, Si, P and S were on average 6 to 7% larger than all-electron PySCF's, by up to 0.6 eV, and some metals' were off by as large a share or more. A small shift whose initial- and final-state parts nearly cancel can be off by a larger one. A member with unlike atoms of an element gives the sort that its note names. Unless the quantity names an element, that atom can be of another element from one member to the next, as the one that binds comes first. Outside metals each face has its own zero, its vacuum level, so a change of binding energy between faces includes that of their potentials, and spectra wouldn't show it as it stands. Members can differ in their site and coverage, and their own records have the known errors."], "members": [{"member": "NH3", "note": "4f7/2 of surface Hf bonded to 6 O, and to N of the species; its sort is unchecked against measurements", "r²SCAN": 0.13, "HSE06": 0.13, "PBEsol": 0.12}, {"member": "MeNH2", "note": "4f7/2 of surface Hf bonded to 6 O, and to N of the species; its sort is unchecked against measurements", "r²SCAN": 0.08, "HSE06": 0.09, "PBEsol": 0.08}, {"member": "BuNH2", "note": "4f7/2 of surface Hf bonded to 6 O, and to N of the species; its sort is unchecked against measurements", "r²SCAN": 0.07, "HSE06": 0.08, "PBEsol": 0.06}, {"member": "tBuNH2", "note": "4f7/2 of surface Hf bonded to 6 O, and to N of the species; its sort is unchecked against measurements", "r²SCAN": 0.13, "HSE06": 0.15, "PBEsol": 0.12}, {"member": "aniline", "note": "4f7/2 of surface Hf bonded to 6 O, and to N of the species; its sort is unchecked against measurements", "r²SCAN": -0.29, "HSE06": -0.3, "PBEsol": -0.28}], "agreement": {"margin": 0.1, "all methods": {"on_each_member's_sign": {"agree": 3, "disagree": 0, "too_close_to_tell": 2}, "on_each_pair's_order": {"agree": 4, "disagree": 0, "too_close_to_tell": 6}}, "HSE06 against r²SCAN": {"on_each_member's_sign": {"agree": 3, "disagree": 0, "too_close_to_tell": 2}, "on_each_pair's_order": {"agree": 4, "disagree": 0, "too_close_to_tell": 6}, "mean_difference": 0.006, "mean_absolute_difference_as_percent_of_the_mean_size": 7.1, "mean_absolute_difference_in_changes_between_members_as_percent_of_their_mean_size": 7.8}, "PBEsol against r²SCAN": {"on_each_member's_sign": {"agree": 3, "disagree": 0, "too_close_to_tell": 2}, "on_each_pair's_order": {"agree": 4, "disagree": 0, "too_close_to_tell": 6}, "mean_difference": -0.004, "mean_absolute_difference_as_percent_of_the_mean_size": 5.7, "mean_absolute_difference_in_changes_between_members_as_percent_of_their_mean_size": 5.6}}}, {"quantity": "C 1s binding energy from the clean face's vacuum level, in eV", "methods_and_checks": ["Plane-wave PAW DFT in VASP 6.6.1, as the difference of total energies with and without a core hole, corrected on a surface for the hole's periodic images. Each functional takes the same structure, which r²SCAN+rVV10 in our DFT code relaxed, mostly from a learned potential's proposal. Each element's binding energies are tied to one measured line, so the functionals' agreement on their size shows little, and it's their changes between members that test them. The runs have a frozen core, and on our test molecules r²SCAN's 2p shifts of Al, Si, P and S were on average 6 to 7% larger than all-electron PySCF's, by up to 0.6 eV, and some metals' were off by as large a share or more. A small shift whose initial- and final-state parts nearly cancel can be off by a larger one. A member with unlike atoms of an element gives the sort that its note names. Unless the quantity names an element, that atom can be of another element from one member to the next, as the one that binds comes first. Outside metals each face has its own zero, its vacuum level, so a change of binding energy between faces includes that of their potentials, and spectra wouldn't show it as it stands. Members can differ in their site and coverage, and their own records have the known errors."], "members": [{"member": "MeNH2", "note": "1s of C in MeNH2, bonded to 3 H and N; its sort is unchecked against measurements", "r²SCAN": 291.22, "HSE06": 291.27, "PBEsol": 291.15}, {"member": "BuNH2", "note": "1s of C in BuNH2, bonded to 2 H, N and C; its sort is unchecked against measurements", "r²SCAN": 291.04, "HSE06": 291.1, "PBEsol": 291.01}, {"member": "tBuNH2", "note": "1s of C in tBuNH2, bonded to N and 3 C; its sort is unchecked against measurements", "r²SCAN": 291.27, "HSE06": 291.36, "PBEsol": 291.33}, {"member": "aniline", "note": "1s of C in aniline, bonded to 2 C and N; its sort is unchecked against measurements", "r²SCAN": 291.09, "HSE06": 291.18, "PBEsol": 291.09}], "agreement": {"margin": 0.1, "all methods": {"on_each_member's_sign": {"agree": 4, "disagree": 0}, "on_each_pair's_order": {"agree": 3, "disagree": 0, "too_close_to_tell": 3}}, "HSE06 against r²SCAN": {"on_each_member's_sign": {"agree": 4, "disagree": 0}, "on_each_pair's_order": {"agree": 3, "disagree": 0, "too_close_to_tell": 3}, "mean_difference": 0.0725, "mean_absolute_difference_as_percent_of_the_mean_size": 0.0, "mean_absolute_difference_in_changes_between_members_as_percent_of_their_mean_size": 18.3}, "PBEsol against r²SCAN": {"on_each_member's_sign": {"agree": 4, "disagree": 0}, "on_each_pair's_order": {"agree": 3, "disagree": 0, "too_close_to_tell": 3}, "mean_difference": -0.01, "mean_absolute_difference_as_percent_of_the_mean_size": 0.0, "mean_absolute_difference_in_changes_between_members_as_percent_of_their_mean_size": 51.2}}}]}